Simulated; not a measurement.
{"formula": "Ca2Ge", "space_group": "Pnma", "property": "relaxed structure and ground state", "method": {"name": "OFR2", "program": "VASP 6.6.1", "in_general": "The crystal is relaxed with density functional theory in VASP, a plane-wave PAW code, using OFR2, a meta-GGA functional that takes the density's Laplacian in place of the orbitals' kinetic energy, with spin. DFT starts from a learned potential's guess (PET-MAD or PET-OMat) where that lies near the starting structure, and from the starting structure too where the guess goes far. A few collinear magnetic orders are tried wherever a moment survives, and the relaxation keeps the starting symmetry unless such an order lowers it. All this is at 0 K, for perfectly ordered crystals, without zero-point energy, spin–orbit coupling, a Hubbard U or long-range dispersion forces. VASP gives the energies, forces and stresses, and our own optimiser moves the atoms and the cell, with the stress corrected for the finite cutoff. In our tests 14 of 17 magnets with up to four atoms gave a result, for 4 to 38 core-hours each, and most larger ones hadn't after three hours on 16 CPUs. Its stress missed its energy's slope by enough to move the volumes of elemental H, Mn and Fe by 4 to 5%, and its forces on Zr were noisy by up to 0.08 eV/Å. Two elements that it doesn't take here converged in it to energies that seem too low by over 0.1 eV per atom, and a compound could do the same.", "caveats": ["In our tests this functional took one or more elements, which it isn't run on, to energies that seem too low by over 0.1 eV per atom. A compound could do the same.", "This is the usual orthorhombic Ca₂Ge. A hexagonal structure has also been reported, whose bonds are implausible."]}, "values": {"volume_Å3_per_atom": 27.15, "density_g_per_cm3": 3.11, "formation_energy_eV_per_atom": -0.668, "band_gap_eV": 0.52, "least_direct_gap_eV": 0.52, "magnetic_order": "none"}, "structure": {"cell": {"a": 7.598, "b": 4.79, "c": 8.952}, "sites": [["Ca", "4c", 0.0192, 0.25, 0.1766], ["Ca", "4c", 0.1529, 0.25, 0.575], ["Ge", "4c", 0.2538, 0.25, 0.8956]], "relaxed_in": "OFR2", "starting_structure": "a calculated one from the Materials Project", "before_relaxation": {"space_group": "Pnma", "cell": {"a": 7.649, "b": 4.851, "c": 9.014}, "sites": [["Ca", "4c", 0.0182, 0.25, 0.1783], ["Ca", "4c", 0.1544, 0.25, 0.5762], ["Ge", "4c", 0.2535, 0.25, 0.8978]]}}, "notes_on_the_results": {"notes": ["Relaxed Ca₂Ge: space group Pnma, 12 atoms in the primitive cell, 27.15 Å³ per atom, 3.11 g/cm³", "Neighbours: Ca1 has 5 Ge (1 at 3.08, 2 at 3.23 and 2 at 3.54 Å) and 6 Ca at 3.52 to 3.71 Å. Ca2 has 4 Ge (3 at 2.97 and 1 at 3.04 Å) and 8 Ca at 3.52 to 3.71 Å. Ge has 9 Ca at 2.97 to 3.54 Å.", "Formation energy: −0.668 eV per atom, from fcc Ca (space group Fm-3m) and Ge (space group Fd-3m).", "Magnetism: no moments survive from a start with parallel spins.", "Band gap (OFR2): 0.52 eV, direct, at Γ."]}, "run_times": {"this_calculation": ["VASP, OFR2 single point (12 atoms, 16 k-points, spin-polarised, light settings): 20 min on 4 vCPUs (Intel Xeon).", "VASP, OFR2 single point (12 atoms, 60 k-points): 5.3 min on 16 vCPUs (AMD EPYC).", "The learned potential PET-OMat, finite-difference Hessian to precondition DFT's relaxation (12 atoms): 8 s on 4 vCPUs (Intel Xeon).", "VASP, OFR2 relaxation (12 atoms, 45 k-points, 4 steps): 14 min on 16 vCPUs (AMD EPYC).", "VASP, OFR2 single point with band energies (12 atoms, 60 k-points, bands at 91 k-points): 9.5 min on 16 vCPUs (AMD EPYC).", "Together these used 9.1 vCPU-hours."]}}